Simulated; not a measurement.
{"formula": "Dy3Si2O6Cl5", "space_group": "C2/m", "property": "refractive index and optical absorption", "method": {"name": "r²SCAN by independent particles, moved to HSE06's gap, without excitons, local fields, phonons or spin–orbit coupling", "program": "our DFT code"}, "notes": ["The 4f electrons of Dy are held in the core, so every transition from or to them is missing, and the real crystal can absorb light below these onsets.", "The onsets share the error of HSE06's gap. In our tests on 19 crystals other than halides to which it gave over 6 eV, HSE06 missed the measured gap, mostly an edge of absorption, by 0.65 eV on average, and was usually too narrow.", "Coordinates of k are in the reciprocal axes of the conventional cell.", "The remaining notes are on the crystal's structure and ground state.", "Dy is calculated as trivalent, with its 4f electrons held in the core, so their moment and levels are left out. Its PAW file is pslibrary's, regenerated with an added f projector that was set by agreement with VASP.", "The gap in r²SCAN is usually too narrow, but the 4f levels that are left out, above all Pr's and Tb's, can really lie inside a wide gap, and make the real one narrower still."], "structure": {"cell": {"a": 10.559, "b": 10.37, "c": 11.607, "beta": 103.25}, "sites": [["Dy", "4e", 0.25, 0.25, 0], ["Dy", "8j", 0.167, 0.2487, 0.6696], ["Si", "8j", 0.0364, 0.1455, 0.1446], ["O", "4g", 0, 0.1409, 0], ["O", "4i", 0.0483, 0, 0.1955], ["O", "8j", 0.0876, 0.2197, 0.8281], ["O", "8j", 0.1747, 0.2185, 0.1718], ["Cl", "4i", 0.2209, 0, 0.6651], ["Cl", "4i", 0.3126, 0, 0.0028], ["Cl", "4i", 0.3767, 0, 0.3578], ["Cl", "8j", 0.1054, 0.2207, 0.4201]], "relaxed_in": "r²SCAN", "starting_structure": "a calculated one from the Materials Project"}, "values": {"refractive_index_at_long_wavelengths": 1.73, "electronic_permittivity": 3.0, "refractive_index_at_589_nm": 1.75, "refractive_index_at_589_nm_by_polarisation": {"at 6° from a": 1.73, "nearly perpendicular to the ab plane": 1.74, "along b": 1.79}, "birefringence_at_long_wavelengths": 0.047, "birefringence_at_589_nm": 0.052, "abbe_number": 47, "onset_of_direct_absorption_at_1_per_μm_eV": 6.48, "onset_above_band_gap_eV": 0.26, "onset_of_direct_absorption_at_10_per_μm_eV": 6.8, "direct_absorption_at_589_nm_per_μm": 0, "efficiency_of_an_ideal_solar_cell_0.5_μm_thick_by_direct_absorption_percent": 0.0}, "ground_state": {"method": "r²SCAN", "program": "our DFT code", "energy_above_hull_meV_per_atom": 0, "magnetic_order_without_4f_moments": "none"}, "notes_on_the_results": {"notes": ["Every transition is moved up by 0.93 eV, which makes the least direct gap 6.27 eV, as in HSE06. The band gap in HSE06 is 6.23 eV, and without phonons nothing is absorbed between the two.", "The transition across r²SCAN's least direct gap, at the zone-boundary point k = (0, 0, 0.5), is forbidden or nearly so: its Kane energy 2|p|²/m is under 0.01 eV. The first transition at that point whose mean Kane energy is 1 eV or more lies 0.35 eV higher.", "Some polarisation reaches 1 per μm at 6.34 eV, and at 6.74 eV all of them do, a spread of 0.40 eV. The first polarisation lies along b and the last perpendicular to the ab plane, 90° apart.", "Up to 13 eV, the mean ε₂, smoothed, has peaks of 3.6 at 8.1 eV and 4.0 at 9.2 eV."], "on_the_method": {"known_error": "We have no test with 4f electrons held in the core, and in our tests on 54 other crystals with direct gaps over 1.2 eV, it missed the refractive index measured below the gap by 3% on average."}}, "run_times": {"this_property": ["Our DFT code, HSE06 single point with band energies (32 atoms, 12 k-points, bands at 4 k-points): 5.8 min on 16 vCPUs (AMD EPYC).", "Our DFT code, r²SCAN single point with independent-particle optics, 2 runs (32 atoms, 30 k-points): 17 s (1 k-point for the optics, 101 empty bands) and 7.7 min (150 empty bands) on 16 vCPUs (AMD EPYC).", "Together these used 3.7 vCPU-hours."]}}